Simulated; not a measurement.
{"formula": "SrPtGa3", "space_group": "I4mm", "property": "plasma frequency and Fermi velocity", "method": {"name": "r²SCAN", "program": "The DFT code and BoltzTraP2 26.3.1", "known_error": "In our tests on 28 metals, its plasma frequencies missed the measured ones by 13% in the median and were mostly too high, most of all in the magnets Fe and FeSn, at 1.7 and 2.6 times the measured."}, "notes": ["BoltzTraP2 interpolated the bands from 180 irreducible k-points. The sums over the Fermi surface are at 300 K, without spin–orbit coupling. The plasma frequency is Drude's, unscreened. All electrons are taken to have one mean free path λ, which isn't calculated. Correlations that make electrons heavier are left out."], "structure": {"cell": {"a": 4.378, "c": 10.663}, "sites": [["Sr", "2a", 0, 0, 0], ["Pt", "2a", 0, 0, 0.3696], ["Ga", "2a", 0, 0, 0.6042], ["Ga", "4b", 0, 0.5, 0.2506]], "relaxed_in": "r²SCAN", "starting_structure": "a calculated one from the Alexandria database"}, "values": {"plasma_frequency_eV": 5.66, "rms_fermi_velocity_1e5_m_per_s": 7.85, "resistivity_times_mean_free_path_1e-16_ohm_m2": 12.7, "lowest_plasma_frequency_eV": 5.05, "highest_plasma_frequency_eV": 5.94, "resistivity_times_mean_free_path_along_best_axis_1e-16_ohm_m2": 11.2, "resistivity_times_mean_free_path_along_worst_axis_1e-16_ohm_m2": 17.0}, "ground_state": {"method": "r²SCAN", "program": "dft", "energy_above_hull_meV_per_atom": 22, "magnetic_order": "none"}, "notes_on_the_results": {"notes": ["The plasma frequency is 5.94 eV in the ab plane and 5.05 along c, with a root mean square of 5.66. On their own k-mesh, these sums have 0.41 states per eV and atom at the Fermi level.", "The resistivity times λ is 11.2 × 10⁻¹⁶ Ω m² in the ab plane and 17.0 along c, with a harmonic mean of 12.7.", "The remaining notes are on the crystal's structure and ground state.", "The crystal lies 22 meV per atom above another structure of this formula, one built by analogy with a form of SrPdGa₃, in space group Cmcm."]}, "run_times": {"this_property": ["r²SCAN single point with band energies, 3 runs (5 atoms, 512 k-points): from 17 s (bands at 89 k-points) to 39 s (bands at 320 k-points) on 4 vCPUs (AMD EPYC), summing to 75 s.", "BoltzTraP2, band interpolation and Boltzmann transport, 2 runs (5 atoms, 3 bands): 8 s (180 irreducible k-points) and 10 s (89 irreducible k-points) on 4 vCPUs (AMD EPYC).", "Together these used 6.2 vCPU-minutes."]}}